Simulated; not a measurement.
{"property": "how strain changes a hop's barrier", "host": "bixbyite Y2O3", "formula": "Y2O3", "defect": "an interstitial P", "symbol": "P_i", "method": "Plane-wave PAW DFT, in a supercell of 160 sites with one k-point away from Γ, Gaussian smearing of 0.01 eV and no symmetry, at 0 K and without vibrations, dispersion or spin–orbit coupling. The starts are the lowest form and the highest saddle of the lowest path for long-range travel that a search with elastic bands had found in r²SCAN, without strain and with an older build. r²SCAN relaxed the atoms to 0.005 eV/Å without strain, and to 0.01 at each strain of the series. The saddle, to twice those forces, came from a minimum-mode search that tested its curvature and order once but not its ends, and was mostly followed by relaxations across that mode and our own Newton steps along it. HSE06 and PBEsol each moved the atoms again, without strain. Each method has its own lattice and elastic constants, and its cutoff's middle is 570 eV in r²SCAN, 510 eV in HSE06 and 510 eV in PBEsol. Each relaxed cell was searched for lower electronic states. A strained one starts from the unstrained structure and magnetic order, so another form may come lower under strain. Dipoles come from the stress less the perfect supercell's, averaged over the defect's own symmetry. Charged formation energies have Kumagai and Oba's correction, with r²SCAN's static permittivity and its slope in the strain. Their dipoles take the band edge's own slope, in place of the program's estimated offset. A barrier is a plain difference of energies.", "known_error": "This kind missed its check against measurements. The main methods missed five measured migration volumes, all small, by 93% of their mean size on average. Only one was in a host with a gap, germanium, where r²SCAN has the right sign but over twice the size. No saddle's anisotropy was checked. A migration volume can depend on the supercell's size, mostly in oxides and Ge. In r²SCAN a larger supercell changed 13 of 77 migration volumes by over 10% and 0.5 Å³, with a median of 19% among those. Ten of them were among the 32 in oxides, and two among the five in Ge.", "definitions": "Strain and stress are positive in tension. The conventional cell's a lies along x and its b in the plane of x and y, and tensors are listed as xx, yy, zz, yz, xz and xy. The elastic dipole is minus the formation energy's slope in the strain, with the atoms' chemical potentials fixed. The relaxation volume is that energy's slope in the pressure, where 1 Å³ is 6.24 meV/GPa. It's the crystal's change of volume at a fixed number of sites. An atom's listed neighbours are only its nearest, and may leave out bonds that are over about a tenth longer. A charged defect's values depend on where its electrons go, and have the Fermi level tied to the valence band's top unless they name the conduction band. Where a strain splits either edge, dipoles and slopes take its mean. The barrier is the saddle's energy over the lowest form's, which needn't lie beside it, and leaves out the defect's formation. The migration dipole is the saddle's less the mean over the lowest form's orientations, and a positive migration volume means that pressure raises the barrier. Under biaxial strain the crystal is a film on the named plane with a free face, and under uniaxial stress a bar along the named direction with free sides, both by linear elasticity. Slopes are for the printed orientation under each equivalent plane or direction. The series takes at each sign the one that lowers the energy most, as if the defect could turn, and does so for the form and the saddle separately, so it gives the easiest copy of this hop, which needn't be enough for long-range travel. The barrier's slopes hold only while a strain splits the lowest form's orientations by less than kT.", "notes": ["Another form lay within 0.15 eV of the lowest, and could fall below it under strain.", "This charge needn't be the stable one at a given Fermi level."], "host_crystal": {"space_group": "Ia-3", "a_b_c_Å": {"r²SCAN": [10.609, 10.609, 10.609], "HSE06": [10.587, 10.587, 10.587], "PBEsol": [10.544, 10.544, 10.544]}, "volume_per_atom_Å3": {"r²SCAN": 14.93, "HSE06": 14.83, "PBEsol": 14.65}, "bulk_modulus_GPa": {"r²SCAN": 149, "HSE06": 149, "PBEsol": 149}, "elastic_constants_in_r²SCAN_GPa": {"C11": 223, "C12": 112, "C44": 75}, "band_gap_eV": {"r²SCAN": 4.67, "HSE06": 5.69, "PBEsol": 4.12}, "gap_under_pressure_meV_per_GPa": {"r²SCAN": 27.2, "HSE06": 28.9, "PBEsol": 25.6}}, "lowest_form": {"charge": -1, "net_spin_μB": 0, "structure_in_r²SCAN": {"point_group_within_0.1_Å": "1", "in_words": "One P has 1 O at 1.69 Å and 1 Y at 2.50 Å, and lies 0.67 Å from a site of O, which in the perfect crystal has 4 neighbours at a mean 2.28 Å. One O lies between the sites, with 1 P at 1.69 Å and 3 Y at 2.35 to 2.48 Å. The host's other largest moves are Y by 0.39 Å.", "nearest_atoms_Å": ["O 0.74 -0.35 0.21", "P -0.74 0.35 -0.21", "Y 0.21 1.06 2.02", "Y -0.25 -1.85 -1.46", "Y 2.44 0.85 -1.13", "Y -2.78 1.01 -1.50"]}, "Bader_charges_and_volumes_in_r²SCAN": "P -0.47 e and 21.9 Å³; O -1.48 e and 12.6 Å³; the perfect host's O -1.47 e and 16.2 Å³; the perfect host's Y +2.21 e and 12.9 Å³", "elastic_dipole_eV": {"r²SCAN": [11.3, 15.2, 20.8, 8.0, 9.1, 0.1], "HSE06": [11.4, 15.2, 20.9, 7.9, 9.3, -0.1], "PBEsol": [10.6, 14.1, 19.3, 7.8, 8.8, -0.1]}, "relaxation_volume_Å3": {"r²SCAN": 17.0, "HSE06": 17.0, "PBEsol": 15.8}, "relaxation_volume_with_the_Fermi_level_at_the_conduction_band_Å3": {"r²SCAN": 12.6, "HSE06": 12.4, "PBEsol": 11.7}}, "saddle": {"charge": -1, "net_spin_μB": 0, "structure_in_r²SCAN": {"point_group_within_0.1_Å": "1", "in_words": "One P lies between the sites, with 1 O at 1.74 Å and 1 Y at 2.50 Å. One O has 1 P at 1.74 Å, 2 Y at 2.21 to 2.23 Å and 1 Y at 2.42 Å, and lies 0.81 Å from a site of O, which in the perfect crystal has 4 neighbours at a mean 2.28 Å. The host's other largest moves are O by 0.43 Å.", "nearest_atoms_Å": ["O 0.17 -0.71 -0.48", "P -0.17 0.71 0.48", "Y 2.03 -1.41 -1.44", "Y -0.30 -1.84 1.39", "Y -0.70 1.01 -1.94", "O -2.00 2.33 -0.20"]}, "Bader_charges_and_volumes_in_r²SCAN": "P -0.46 e and 21.0 Å³; O -1.46 e and 13.1 Å³", "elastic_dipole_eV": {"r²SCAN": [14.7, 22.0, 21.6, -5.1, 5.6, -2.6], "HSE06": [14.9, 21.9, 21.7, -5.0, 5.8, -2.7], "PBEsol": [14.0, 20.4, 20.1, -5.0, 5.6, -2.6]}, "relaxation_volume_Å3": {"r²SCAN": 20.9, "HSE06": 21.0, "PBEsol": 19.6}, "relaxation_volume_with_the_Fermi_level_at_the_conduction_band_Å3": {"r²SCAN": 16.6, "HSE06": 16.4, "PBEsol": 15.5}}, "hop": {"largest_moves_between_its_ends": "O by (-2.2, 0.1, -0.4) Å", "barrier_eV": {"r²SCAN": 1.16, "HSE06": 1.13, "PBEsol": 1.05}, "migration_dipole_eV": {"r²SCAN": [-1.0, 6.2, 5.9, -5.1, 5.6, -2.6], "HSE06": [-0.9, 6.1, 5.9, -5.0, 5.8, -2.7], "PBEsol": [-0.7, 5.7, 5.4, -5.0, 5.6, -2.6]}, "migration_volume_Å3": {"r²SCAN": 4.0, "HSE06": 4.0, "PBEsol": 3.8}, "slopes_of_the_barrier": {"meV_per_%_of_biaxial_strain": {"(0 0 1)": {"r²SCAN": 7, "HSE06": 6, "PBEsol": 4}, "(0 1 0)": {"r²SCAN": 15, "HSE06": 10, "PBEsol": 12}, "(1 0 0)": {"r²SCAN": -131, "HSE06": -129, "PBEsol": -118}}, "meV_per_%_of_strain_under_uniaxial_stress": {"[1 1 0]": {"r²SCAN": 34, "HSE06": 34, "PBEsol": 33}, "[1 -1 0]": {"r²SCAN": -29, "HSE06": -30, "PBEsol": -30}, "[1 0 -1]": {"r²SCAN": 73, "HSE06": 74, "PBEsol": 72}, "[1 0 1]": {"r²SCAN": -62, "HSE06": -66, "PBEsol": -63}, "[0 1 -1]": {"r²SCAN": -114, "HSE06": -111, "PBEsol": -107}, "[0 1 1]": {"r²SCAN": 8, "HSE06": 8, "PBEsol": 12}}}, "classical_rates_with_an_assumed_prefactor_of_1e13_per_s": {"at_400_°C": {"log10_of_hops_per_s": {"r²SCAN": 4.3, "HSE06": 4.6, "PBEsol": 5.1}, "factor_at_1_GPa_of_pressure": {"r²SCAN": 0.65, "HSE06": 0.65, "PBEsol": 0.67}, "range_of_the_methods_in_decades": 0.8}}}, "agreement_of_the_methods": "Each of the defect's volumes and slopes has 3 methods. Of the 13 that aren't close to zero, they agree on every sign, and their range is a median 7% of the largest size.", "series_in_r²SCAN": {"hydrostatic_pressure": {"volume_change_%": [-1.5, 0.0, 1.5], "pressure_GPa": [2.31, 0.0, -2.16], "lowest_form": {"mean_distance_from_P_to_its_1_nearest_O_Å": [1.685, 1.688, 1.691]}, "saddle": {"mean_distance_from_P_to_its_1_nearest_O_Å": [1.735, 1.739, 1.744]}, "barrier_eV": [1.216, 1.159, 1.105]}, "biaxial_strain_on_(0 0 1)_unless_another_is_named": {"strain_%": [-2.0, -1.0, 0.0, 1.0, 2.0], "stress_GPa": [-4.7, -2.29, 0.0, 2.16, 4.2], "volume_change_per_unit_strain": 0.99, "lowest_form": {"plane": ["(0 0 1)", "(0 0 1)", null, "(1 0 0)", "(1 0 0)"], "mean_distance_from_P_to_its_1_nearest_O_Å": [1.688, 1.688, 1.688, 1.692, 1.696]}, "saddle": {"plane": ["(0 1 0)", "(0 1 0)", null, "(1 0 0)", "(1 0 0)"], "mean_distance_from_P_to_its_1_nearest_O_Å": [1.742, 1.741, 1.739, 1.744, 1.748]}, "barrier_eV": [1.294, 1.236, 1.159, 1.107, 1.041]}, "uniaxial_stress_along_[1 1 0]_unless_another_is_named": {"strain_%": [-1.0, 0.0, 1.0], "stress_GPa": [-1.81, 0.0, 1.76], "volume_change_per_unit_strain": 0.4, "lowest_form": {"direction": ["[1 0 -1]", null, "[0 1 1]"], "mean_distance_from_P_to_its_1_nearest_O_Å": [1.689, 1.688, 1.687]}, "saddle": {"direction": ["[1 0 -1]", null, "[0 1 -1]"], "mean_distance_from_P_to_its_1_nearest_O_Å": [1.735, 1.739, 1.737]}, "barrier_eV": [1.19, 1.159, 1.169]}}, "run_times": ["r²SCAN relaxation and search for lower states of the perfect supercell, in the DFT code (160 atoms): 117 s on 16 vCPUs (AMD EPYC).", "r²SCAN relaxation and search for lower states, in the DFT code (161 atoms): 546 s on 16 vCPUs (AMD EPYC 9755).", "r²SCAN relaxations and searches for lower states under strain of the perfect supercell, in the DFT code, 7 runs (160 atoms): 238 to 550 s each on 16 vCPUs (AMD EPYC).", "r²SCAN relaxations and searches for lower states under strain, in the DFT code (161 atoms): 2,940 s on 16 vCPUs (AMD EPYC).", "r²SCAN saddle search and search for lower states, in the DFT code (161 atoms): 1,421 s on 16 vCPUs (AMD EPYC 9755).", "r²SCAN saddle searches and searches for lower states under strain, in the DFT code (161 atoms): 4,631 s on 16 vCPUs (Intel Xeon).", "HSE06 relaxation and search for lower states of the perfect supercell, in the DFT code (160 atoms): 39 s on one H200.", "HSE06 relaxation and search for lower states, in the DFT code (161 atoms): 41 s on one H100.", "HSE06 saddle search and search for lower states, in the DFT code (161 atoms): 54 s on one H100.", "PBEsol relaxation and search for lower states of the perfect supercell, in the DFT code (160 atoms): 136 s on 8 vCPUs (AMD EPYC).", "PBEsol relaxation and search for lower states, in the DFT code (161 atoms): 206 s on 8 vCPUs (AMD EPYC 9755).", "PBEsol saddle search and search for lower states, in the DFT code (161 atoms): 258 s on 8 vCPUs (AMD EPYC 9755)."]}